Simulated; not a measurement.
{"formula": "CaC8O4F4·4H2O", "space_group": "P2_1/m", "property": "band gap", "method": {"name": "HSE06, without phonons or spin–orbit coupling, but for the values that name the coupling", "program": "dft", "known_error": "In our tests on crystals other than halides to which it gave 4 to 6 eV, HSE06 missed 14 measured band gaps by 0.4 eV on average, nearly always too narrow, and 28 edges of absorption by as much, either way."}, "notes": ["Coordinates of k are in the reciprocal axes of the conventional cell."], "values": {"band_gap_eV": 4.56, "gap_type": "indirect", "valence_top_at": "zone-boundary point k = (0, 0, 0.5)", "conduction_bottom_at": "zone-boundary point k = (0.5, 0, 0)", "least_direct_gap_eV": 4.63, "least_direct_gap_at": "zone-boundary point k = (0.5, 0, −0.5)", "band_gap_with_spin_orbit_eV": 4.56}, "structure": {"cell": {"a": 3.582, "b": 22.436, "c": 6.624, "beta": 93.19}, "sites": [["Ca", "2e", 0.0755, 0.25, 0.4283], ["H", "4f", 0.0169, 0.2158, 0.8552], ["H", "4f", 0.3904, 0.6654, 0.3168], ["H", "4f", 0.4584, 0.6457, 0.542], ["H", "4f", 0.4229, 0.7154, 0.9065], ["C", "4f", 0.0345, 0.5617, 0.9615], ["C", "4f", 0.0721, 0.6273, 0.9193], ["C", "4f", 0.0792, 0.0409, 0.8538], ["C", "4f", 0.115, 0.5195, 0.8163], ["O", "2e", 0.1304, 0.25, 0.7909], ["O", "2e", 0.5503, 0.25, 0.1833], ["O", "4f", 0.0749, 0.1471, 0.2415], ["O", "4f", 0.2593, 0.6576, 0.0514], ["O", "4f", 0.4175, 0.6802, 0.4557], ["F", "4f", 0.1684, 0.0793, 0.71], ["F", "4f", 0.2439, 0.5366, 0.64]], "relaxed_in": "r²SCAN+rVV10", "starting_structure": "a measured one from the Crystallography Open Database"}, "ground_state": {"method": "r²SCAN+rVV10", "program": "dft", "energy_above_hull_meV_per_atom": 215, "band_gap_eV": 3.65, "magnetic_order": "none"}, "notes_on_the_results": {"notes": ["Spin–orbit coupling doesn't change the gap in r²SCAN on this structure, and so is taken not to change HSE06's.", "The remaining notes are on the crystal's structure and ground state.", "Its volume ends 7% smaller than in the measured structure from which it began. The calculation leaves out thermal and zero-point expansion."]}, "run_times": {"this_property": ["HSE06 single point with band energies (58 atoms, 15 k-points, bands at 8 k-points): 39 s on 16 vCPUs (AMD EPYC).", "r²SCAN single point, 2 runs (58 atoms): 8 s (21 k-points) and 26 s (72 k-points) on 16 vCPUs (AMD EPYC).", "r²SCAN single point with band energies, 2 runs (58 atoms, 21 k-points): 11 s (bands at 15 k-points) and 31 s (bands at 72 k-points) on 16 vCPUs (AMD EPYC).", "r²SCAN+SOC single point with band energies (58 atoms, 21 k-points, with a search for the band edges over many further k-points): 32 s on 16 vCPUs (AMD EPYC).", "Together these used 39 vCPU-minutes.", "Of these, the runs added for a study of the band edges with spin–orbit coupling (methods run: r²SCAN, r²SCAN+SOC) used 29 vCPU-minutes.", "A calculation may also rest on runs that weren't added for it."]}}